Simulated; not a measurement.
{"formula": "Zn3SeS2", "space_group": "Cc", "property": "point defect", "of": {"defect": "Ni on Zn's site", "site": ["Zn", "4a", 0.0183, 0.4102, 0.0132]}, "method": {"name": "r²SCAN supercell at one k-point, searched from several starting structures in PBEsol, corrected for its size, and set against HSE06's band edges", "program": "VASP 6.6.1, with our DFT code for the band edges and the permittivity, and pydefect 0.10.1 for the correction", "known_error": "Twenty-nine levels of Ti to Cu, nearly all in tetrahedral semiconductors, were 0.2 eV from measured ones on average, but both in gaps of over 3.5 eV were 0.8 too high; formation energies were 0.5 eV off for Schottky and Frenkel pairs, nearly all in halides, and a like calculation of neutral oxygen vacancies was 0.8 eV off."}, "notes": ["Charges from +2 to −2 were calculated, in a supercell of 48 atoms whose images lie 10.3 Å apart. There, at one mean-value k-point, away from Γ, VASP relaxed 25 defect structures with PBEsol, and then, with r²SCAN, the best at each charge that the defect held. A relaxation stops, often at its first step in the second functional, once it is predicted to gain under 4 meV more in the first or 8 meV in the second, and that gain is counted. One that runs out of steps may have up to 50 meV left. The size correction (after Kumagai and Oba) uses a static permittivity of 8.9. Of three sites it is on the one that is lowest at a charge of 0, by 0.05 and 0.09 eV in PBEsol. Its other charges were started only there, and on another site its levels may differ.", "Where Ni has a partly filled d or f shell, its levels are less sure, since r²SCAN misplaces such a shell.", "The remaining notes are on the crystal's structure and ground state.", "The gap in r²SCAN is typically 20 to 30% too narrow, by our tests."], "caution": "Some of these results are doubtful; see the notes after them.", "values": {"host_band_gap_eV": 2.98, "stable_charges": [1, 0, -1], "transition_levels": [{"charges": "+1/0", "above_valence_band_eV": 0.37, "below_conduction_band_eV": 2.62}, {"charges": "0/-1", "above_valence_band_eV": 2.11, "below_conduction_band_eV": 0.87}], "formation_energy_with_fermi_level_at_valence_band_top_eV": {"+1": 0.04, "0": 0.41, "-1": 2.52, "-2": 6.04}, "formation_energy_with_fermi_level_in_mid_gap_eV": 0.41, "growth_for_these_energies": {"favours_the_defect": "most", "chemical_potentials_from_elements_at_0_K_eV": {"Ni": -0.21, "Zn": -1.21}, "in_equilibrium_with": ["the phases into which the crystal would decompose, in its place", "solid ZnS from the Materials Project", "solid NiS"]}, "unpaired_electrons": {"+1": 3, "0": 2, "-1": 1}, "capture_of_a_carrier": {"charge_before": -1, "captures": "hole", "zero_phonon_line_eV": 2.11, "relaxation_energy_eV": 0.23, "mean_phonon_energy_meV": 25, "huang_rhys_factor": 9.4, "classical_barrier_to_nonradiative_capture_eV": 3.81, "emission_peak_if_radiative_eV": 1.88, "emission_width_at_300_K_eV": 0.27}}, "structure": {"cell": {"a": 6.712, "b": 11.63, "c": 6.71, "beta": 109.46}, "sites": [["Zn", "4a", 0, 0.0828, 0], ["Zn", "4a", 0.0152, 0.2437, 0.5009], ["Zn", "4a", 0.0183, 0.4102, 0.0132], ["Se", "4a", 0.386, 0.0848, 0.1288], ["S", "4a", 0.3857, 0.2524, 0.6301], ["S", "4a", 0.3865, 0.417, 0.1297]], "relaxed_in": "r²SCAN", "starting_structure": "a calculated one from the Alexandria database"}, "ground_state": {"method": "r²SCAN", "program": "our DFT code", "energy_above_hull_meV_per_atom": 6, "magnetic_order": "none"}, "notes_on_the_results": {"notes": ["Aligned by the mean electrostatic potential, HSE06's valence-band top lies 0.40 eV below r²SCAN's, and its conduction-band bottom 0.21 eV above r²SCAN's, whose gap is 2.37 eV with the supercell's settings. Unless it is said below, a deep level stays put while those edges move, so its depth changes by that edge's shift.", "At a charge of 0, with two unpaired electrons and 80% of the atoms' spin on one Ni, it has 2 S at 2.28 Å and 2 Se at 2.40 to 2.43 Å, where Zn had 2 S at 2.33 Å and 2 Se at 2.44 Å. At a charge of −1, with one unpaired electron and 90% of the atoms' spin on one Ni, it has 2 S at 2.25 Å and 2 Se at 2.42 Å, where Zn had 2 S at 2.33 Å and 2 Se at 2.44 Å. At a charge of +1, with three unpaired electrons and 60% of the atoms' spin on one Ni, it has 2 S at 2.25 Å and 2 Se at 2.37 Å, where Zn had 2 S at 2.33 Å and 2 Se at 2.44 Å.", "These energies put the crystal 6 meV per atom above its competing phases of other formulas, which is within the functional's error, so it is taken as level with them, which narrows the chemical potentials' range or fixes them.", "At a charge of −1 the defect can capture a hole from the valence-band top, which frees 2.11 eV. The atoms then move, by 2.0 amu^½ Å in mass-weighted distance, and give 0.23 eV to phonons, so the emission peaks at 1.88 eV. Of that relaxation, 0.12 eV is the correction for the cell's size, mostly for the ions' polarisation beyond it. The motion and its forces are only those within the cell. By the forces that set off that motion, the phonons' mean energy is 25 meV, and so the Huang–Rhys factor is 9.4. That makes the band 0.18 eV wide at half its height in the cold, and 0.27 eV at 300 K. The two states' parabolas cross 3.8 eV up, which is the classical barrier to capture without light. Any error in HSE06's gap passes into these energies. Stiff modes rule the phonons' mean energy, so the Huang–Rhys factor is a lower bound. This isn't the light of a transition within Ni's own d or f shells, which wasn't calculated. In our tests in GaN, this method's emission peaks were 0.15 to 0.9 eV too low.", "With the Fermi level less than 0.46 eV below the conduction-band bottom its energy is below zero, so it would form until it had pushed the Fermi level back.", "The level (+1/0) lies inside r²SCAN's own valence band, and would leave the gap if it moved with that edge to HSE06's. An electron that might trap itself beside it wasn't sought. Only the nearest neighbours are listed, so longer bonds may be left out. HSE06 often makes so wide a gap too narrow, by a few tenths of an eV or, in the widest, by over 2 eV, so levels may lie further from one edge or both than is given, and one just inside the true gap may be missed. The edges' error also passes into the formation energies of charged states, and of those with a shallow or localised carrier."]}, "run_times": {"this_property": ["Our DFT code, r²SCAN single point (12 atoms, 36 k-points): 7 s on 4 vCPUs (Intel Xeon 6975P-C).", "Our DFT code, HSE06 single point with band energies (12 atoms, 36 k-points, bands at 1 k-point): 80 s on 16 vCPUs (AMD EPYC).", "Our DFT code, r²SCAN single point with band energies (12 atoms, 100 k-points, bands at 4 k-points): 27 s on 4 vCPUs (AMD EPYC).", "Our DFT code, r²SCAN DFPT Γ-point phonons, permittivity and Born charges with their ground state (12 atoms, 4×4×4 k-mesh, further k-points of its own for the field's response): 79 s on 16 vCPUs (AMD EPYC).", "pydefect, finite-size charge corrections, 23 runs: 2 to 3 s each on 4 vCPUs, summing to 47 s.", "Its runs, timed or not, include those on the perfect crystal, and any on an element, but not those behind its hull of competing phases."]}}